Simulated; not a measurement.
{"formula": "Ba2TeBr2", "space_group": "P-3m1", "property": "spin–orbit splittings at the band edges", "method": {"name": "r²SCAN with spin–orbit coupling", "program": "dft", "known_error": "In our tests on 11 semiconductors with no atom heavier than tellurium, r²SCAN's split-off energies were typically 5% under the measured ones (in Carrier and Wei, arXiv:cond-mat/0403409), while its gaps are usually too narrow, and its spin splittings have had only one test against measurement (Sakano et al., arXiv:1205.3005)."}, "notes": ["The bands, and so the gap, were made self-consistent with spin–orbit coupling, with no atom moved.", "The crystal has an inversion, which with time reversal keeps every level twofold, so no band's spins are split.", "The remaining notes are on the crystal's structure and ground state.", "The gap in r²SCAN+rVV10 is typically 20 to 30% too narrow, by our tests.", "With spin–orbit coupling a gap in r²SCAN+rVV10 is usually too narrow, so it needn't be nearer the real one than the gap without."], "structure": {"cell": {"a": 5.181, "c": 8.539}, "sites": [["Ba", "2d", "1/3", "2/3", 0.2279], ["Te", "1a", 0, 0, 0], ["Br", "2d", "1/3", "2/3", 0.6278]], "relaxed_in": "r²SCAN+rVV10", "starting_structure": "a calculated one, made by putting other elements into a structure from the Materials Project or the Crystallography Open Database and relaxing it with the learned potential PET-OMat"}, "values": {"r²SCAN_gap_without_the_coupling_eV": 3.26, "r²SCAN_gap_with_the_coupling_eV": 3.04, "valence_top_at": "Γ", "conduction_bottom_at": "M", "valence_split_off_energy_eV": 0.68, "valence_spin_splitting_meV": 0, "valence_spin_splitting_coefficient_α_eV_Å": 0, "conduction_spin_splitting_meV": 0, "conduction_spin_splitting_coefficient_α_eV_Å": 0}, "ground_state": {"method": "r²SCAN+rVV10", "program": "dft", "energy_above_hull_meV_per_atom": 32, "magnetic_order": "none"}, "notes_on_the_results": {"notes": ["Without the coupling, the valence edge at Γ has three levels within 137 meV. With it, the second pair of levels there lies 104 meV lower than the first, and the third 746 meV lower. That fits one threefold level which the crystal field has split, with a split-off energy of 684 meV, though the levels' orbitals weren't examined.", "Without the coupling, the conduction edge isn't a threefold level that lies clear of the other bands, so it gets no split-off energy."]}, "run_times": {"this_property": ["r²SCAN single point, 2 runs (5 atoms): 8 s (75 k-points) and 10 s (243 k-points) on 4 vCPUs (Intel Xeon).", "r²SCAN single point with band energies, 2 runs (5 atoms, 75 k-points): 6 s (bands at 11 k-points) and 11 s (bands at 64 k-points) on 4 vCPUs (Intel Xeon).", "r²SCAN+SOC single point with band energies (5 atoms, 75 k-points, with a search for the band edges over many further k-points): 5 s on 16 vCPUs (Intel Xeon).", "Together these used 3.7 vCPU-minutes."]}}